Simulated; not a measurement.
{"formula": "Ba3Sn2O7", "space_group": "I4/mmm", "property": "lattice thermal conductivity", "of": {"temperature_K": 600}, "method": {"name": "the phonons' Boltzmann equation with three-phonon, four-phonon and isotope scattering, and wave-like tunnelling between branches, on forces from r²SCAN", "program": "The DFT code, phono3py 4.13 and FourPhonon 1.3, with our own scripts for the force constants", "known_error": "In our test of r²SCAN near 300 K on 7 crystals with such strongly damped phonons, it was typically a factor of 1.4 from the measured value, and mostly too low."}, "notes": ["The crystal is taken as perfectly ordered, and any mixing of its elements on one kind of site, as in a solid solution, would usually lower the conductivity, and greatly if their masses differ widely.", "The conductivity is a mean over directions, for the perfect lattice as it is at 0 K, whether or not that survives to this temperature.", "The force constants were fitted to the forces in 76 randomly displaced supercells, with Born charges found by perturbation theory with r²SCAN.", "The strongest bonds set the cubic forces' share, which says little of a loosely held atom.", "The carriers' medians are weighted by the heat that each mode carries, and that of the free path needn't be the product of the other two. These medians follow whichever modes still carry the heat, so more scattering can raise them.", "Branches are counted from the lowest at each wavevector.", "The phonons' mesh has 726 wavevectors, and a listed mode's share of the heat is that of all its equivalent wavevectors together. The modes nearest Γ also stand for the longer waves that the mesh misses, so their shares, and those of the lowest frequencies, depend on the mesh.", "Tunnelling between branches is in the conductivity, and is left out of the shares of the heat and of the medians.", "The grains' walls are taken to scatter every phonon. The values by axis within one grain have the bulk crystal's tunnelling.", "An element's sites are numbered in the order in which the structure lists them.", "Wavevectors q are in the reciprocal axes of the conventional cell.", "The values leave out spin–orbit coupling.", "The remaining notes are on the crystal's structure and ground state.", "The gap in r²SCAN is typically 20 to 30% too narrow, by our tests."], "caution": "Some of these results are doubtful; see the notes after them.", "structure": {"cell": {"a": 4.148, "c": 21.564}, "sites": [["Ba", "2a", 0, 0, 0], ["Ba", "4e", 0, 0, 0.1853], ["Sn", "4e", 0, 0, 0.4038], ["O", "2b", 0, 0, 0.5], ["O", "4e", 0, 0, 0.3084], ["O", "8g", 0, 0.5, 0.0952]], "relaxed_in": "r²SCAN", "starting_structure": "a calculated one from the Open Quantum Materials Database"}, "values": {"conductivity_W_per_m_K": 2.7, "conductivity_by_axis_W_per_m_K": {"a": 3.1, "b": 3.1, "c": 1.8}, "isotopically_pure_conductivity_W_per_m_K": 2.7, "conductivity_in_100_nm_grains_W_per_m_K": 2.1, "conductivity_by_axis_within_one_100_nm_grain_W_per_m_K": {"a": 2.6, "b": 2.6, "c": 1.3}, "frequency_below_which_heat_is_carried_in_100_nm_grains_cm-1": {"50%": 75, "90%": 311}, "percent_of_heat_by_the_lowest_three_branches_in_100_nm_grains": 53, "lattice_thermal_diffusivity_mm2_per_s": 1.1, "isochoric_heat_capacity_MJ_per_m3_K": 2.55, "heat_carriers": {"median_free_path_nm": 16, "median_speed_km_per_s": 2.9, "median_lifetime_ps": 5.6, "percent_of_heat_capacity_that_carries_half_the_heat": 0.69}, "frequency_below_which_heat_is_carried_cm-1": {"50%": 57, "90%": 284}, "percent_of_heat_by_frequency_cm-1": {"0 to 50": 45, "50 to 100": 25, "100 to 150": 7, "150 to 200": 8, "200 to 250": 3, "250 to 300": 4, "300 to 350": 3, "350 to 400": 1, "over 400": 5}, "percent_of_heat_by_branch": {"1": 21, "2": 21, "3": 21, "4": 2, "5": 2, "6": 1, "7 to 36": 31}, "modes_that_carry_the_most_heat": [{"branch": 3, "at": "q = (1/11, 0, 1/3)", "equivalent_wavevectors": 8, "frequency_cm-1": 48, "speed_km_per_s": 5.2, "lifetime_ps": 15, "percent_of_heat": 7.0}, {"branch": 3, "at": "q = (1/11, 0, 0)", "equivalent_wavevectors": 4, "frequency_cm-1": 41, "speed_km_per_s": 5.4, "lifetime_ps": 14, "percent_of_heat": 4.8}, {"branch": 1, "at": "q = (1/11, 0, 0)", "equivalent_wavevectors": 4, "frequency_cm-1": 21, "speed_km_per_s": 3.1, "lifetime_ps": 36, "percent_of_heat": 3.9}, {"branch": 2, "at": "q = (1/11, 0, 1/3)", "equivalent_wavevectors": 8, "frequency_cm-1": 29, "speed_km_per_s": 3.1, "lifetime_ps": 20, "percent_of_heat": 3.4}, {"branch": 2, "at": "q = (1/11, 0, 0)", "equivalent_wavevectors": 4, "frequency_cm-1": 25, "speed_km_per_s": 3.3, "lifetime_ps": 26, "percent_of_heat": 3.1}, {"branch": 3, "at": "q = (0, 0, 1/3)", "equivalent_wavevectors": 2, "frequency_cm-1": 29, "speed_km_per_s": 5.6, "lifetime_ps": 24, "percent_of_heat": 2.6}, {"branch": 3, "at": "q = (1/11, 1/11, 1/3)", "equivalent_wavevectors": 8, "frequency_cm-1": 62, "speed_km_per_s": 4.8, "lifetime_ps": 6.2, "percent_of_heat": 2.3}, {"branch": 1, "at": "q = (1/11, 0, 1/3)", "equivalent_wavevectors": 8, "frequency_cm-1": 28, "speed_km_per_s": 3.0, "lifetime_ps": 13, "percent_of_heat": 2.1}], "heat_capacity_weighted_anharmonic_linewidth_percent_of_frequency": 5.5, "cubic_forces_at_classical_thermal_displacements_percent_of_harmonic": 22, "four_phonon_percent_of_heat_carrying_phonons_scattering": 15, "tunnelling_percent_of_conductivity": 15}, "ground_state": {"method": "r²SCAN", "program": "dft", "energy_above_hull_meV_per_atom": 0, "magnetic_order": "none"}, "notes_on_the_results": {"notes": ["The conductivity would be 17% higher without four-phonon scattering, and 1% lower in the relaxation-time approximation.", "Our own correction for the longest sound waves, which phono3py's mesh samples poorly, gives 12% of the conductivity.", "Tunnelling isn't calculated again for the mean values without four-phonon scattering, with one isotope of each element and in grains, but is held at 0.42 W/(m K).", "By the fitted force constants, the lowest optical mode at Γ is 73 cm⁻¹, moving the atoms mostly perpendicular to c, with 71% of its kinetic energy on Ba (71% on Ba2) and 21% on Sn; and the lowest mode of the waves that double the cell, at the zone-boundary point q = (0, 0, 1), is 36 cm⁻¹, moving the atoms mostly perpendicular to c, with 50% of its kinetic energy on Ba (28% on Ba1 and 22% on Ba2), 35% on Sn and 15% on O. Under 40 cm⁻¹ the fit can be off by tens of cm⁻¹, and can hide a weak instability.", "At 600 K its phonons are strongly damped. Heat then also shifts their frequencies, which is left out, and can change the value by a third or more.", "A separate calculation of its harmonic spectrum, by frozen waves, found no imaginary mode at its own wavevectors."]}, "run_times": {"this_property": ["Drawing of randomly displaced supercells: 1 s on 4 vCPUs (AMD EPYC).", "r²SCAN single point, 40 runs: from 10 s (48 atoms, 3 k-points) to 21 s (36 atoms, 12 k-points) on 4 vCPUs (AMD EPYC), summing to 11 min.", "r²SCAN single point, 40 runs: from 8 s (48 atoms, 2×2×2 k-mesh) to 22 s (60 atoms, 2×2×2 k-mesh) on 16 vCPUs (AMD EPYC), summing to 7.7 min.", "r²SCAN DFPT permittivity and Born charges with their ground state (12 atoms, 100 k-points, further k-points of its own for the field's response): 11 s on 16 vCPUs (AMD EPYC).", "phono3py and FourPhonon, phonon Boltzmann transport with three-phonon scattering and randomly sampled four-phonon processes, after a fit of force constants to given forces (12 atoms, 726 three-phonon q-points): 4.2 min on 16 vCPUs (AMD EPYC).", "Together these used 3.9 vCPU-hours."]}}